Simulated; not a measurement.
{"formula": "MgCoBO4", "space_group": "Pnma", "property": "relaxed structure and formation energy", "method": {"name": "r²SCAN", "program": "dft", "known_error": "On oxides and halides in our tests, it missed measured formation enthalpies by 0.07 eV per atom and volumes by 1% on average. Its competing phases and elements may have used any of our builds. Put on one zero, their energies agreed within 0.13 meV per atom in nine of ten, but about one magnetic run in fifty ended in another state."}, "notes": ["A learned potential took the relaxation's first steps, and DFT finished it. No distortion of lower symmetry was looked for, except any that an order of spins or orbitals brings, so the crystal may be unstable against one.", "The hull is built from a list of measured and predicted phases of these elements, in the same method. Most of those were relaxed by a learned potential and then loosely by DFT, which in a few left the potential's cell as it was.", "In our tests the cohesive energies of 22 transition metals missed by 0.4 eV per atom on average, and a compound carries its elements' errors in proportion.", "A label such as O1 counts that element's sites, in the structure's order.", "Our list of phases has no other structure of this formula, so none was compared.", "The gap in r²SCAN is typically 20 to 30% too narrow, by our tests."], "values": {"formation_energy_eV_per_atom": -2.322, "energy_above_hull_meV_per_atom": 0, "cohesive_energy_eV_per_atom": 5.75, "band_gap_eV": 2.12, "gap_is_direct": false, "least_direct_gap_eV": 2.16, "density_g_per_cm3": 4.35, "volume_Å3_per_atom": 8.62, "magnetic_order": "none", "dimensions_of_bonding": 3, "is_polar": false, "nearest_neighbours_Å": {"B–O": 1.46, "Co–O": 1.88, "Mg–O": 2.02}, "neighbours": {"Mg": "6 O at 2.02 to 2.14 Å [MgO₆ octahedron, angles 69 to 109°]", "Co": "6 O (2 at 1.88, 2 at 1.92 and 2 at 1.95 Å) [CoO₆ octahedron, angles 76 to 104°]", "B": "4 O (1 at 1.46, 2 at 1.47 and 1 at 1.53 Å)", "O1": "1 B at 1.53 Å, 2 Co at 1.88 Å and 1 Mg at 2.02 Å", "O2": "1 B at 1.46 Å, 2 Co at 1.95 Å and 1 Mg at 2.14 Å", "O3": "1 B at 1.47 Å, 1 Co at 1.92 Å and 2 Mg at 2.03 and 2.11 Å"}, "shortest_distances_of_other_pairs_Å": {"Co–Co": 2.84, "Mg–Co": 3.04, "Mg–Mg": 3.6}, "lowest_mixture_of_other_formulas": [{"formula": "Mg2B2O5", "space_group": "P2_1/c", "share_of_atoms": 0.643, "formation_energy_eV_per_atom": -2.85, "structure_is_from": "the Materials Project"}, {"formula": "Co2O3", "space_group": "R-3c", "share_of_atoms": 0.357, "formation_energy_eV_per_atom": -1.325, "structure_is_by_analogy": true}], "energy_above_that_mixture_meV_per_atom": -17}, "structure": {"cell": {"a": 9.837, "b": 5.682, "c": 4.319}, "sites": [["Mg", "4c", 0.2264, 0.25, 0.4898], ["Co", "4a", 0, 0, 0], ["B", "4c", 0.414, 0.25, 0.9151], ["O", "4c", 0.0532, 0.25, 0.7426], ["O", "4c", 0.4173, 0.25, 0.2526], ["O", "8d", 0.1501, 0.5398, 0.2782]], "relaxed_in": "r²SCAN", "before_relaxation": {"source": "a guess, made by putting other elements into another crystal's structure, and relaxing or resizing it with learned potentials", "space_group": "Pnma", "cell": {"a": 9.854, "b": 5.684, "c": 4.323}, "sites": [["Mg", "4c", 0.2267, 0.25, 0.4901], ["Co", "4a", 0, 0, 0], ["B", "4c", 0.414, 0.25, 0.9161], ["O", "4c", 0.0533, 0.25, 0.7412], ["O", "4c", 0.4172, 0.25, 0.2525], ["O", "8d", 0.15, 0.5396, 0.2782]]}}, "notes_on_the_results": {"notes": ["Through its 6 O, Mg shares edges with 2 Co and 1 B, and corners with 4 Mg (Mg–O–Mg 121°), 4 Co and 4 B. Through its 6 O, Co shares edges with 2 Mg, 2 Co and 2 B, and corners with 4 Mg and 2 B. Through its 4 O, B shares edges with 1 Mg and 2 Co, and corners with 4 Mg and 2 Co.", "The formation energy is relative to hcp Mg, ferromagnetic fcc Co (lower in r²SCAN than its usual form), α-rhombohedral B and O₂ molecules.", "The relaxed crystal is itself among the listed phases, one built by analogy with a form of MgAlBO₄.", "This is the lowest state found from six collinear starts. With the two compared states relaxed and with the full k-points, this state lies 536 meV per Co below parallel spins. Of the final runs with clear moments, the lowest is antiferromagnetic, with moments of up to 1.7 μB, and lies 535 meV per Co above the ground state.", "The band gap is indirect, from a point near k = (0, 0.4, 0) to the zone-boundary point k = (0.5, 0, 0.5). The least direct gap lies at the zone-boundary point k = (0.5, 0, 0.5). Here k is in the reciprocal axes of the conventional cell."]}, "run_times": {"relaxation_and_ground_state": ["The learned potential PET-OMat, first guess at the structure, which DFT may not use (28 atoms): 13 s on 4 vCPUs (Intel Xeon).", "r²SCAN single point, 2 runs (28 atoms): 7 s (24 k-points, light settings) and 30 s (40 k-points, spin-polarised) on 4 vCPUs (Intel Xeon).", "r²SCAN single point, 9 runs: from 13 s to 46 s (both of those: 28 atoms, 105 k-points, spin-polarised, light settings) on 16 vCPUs, summing to 3.9 min.", "r²SCAN relaxation, 4 runs (28 atoms, spin-polarised): from 40 s (105 k-points, 8 steps) to 67 s (105 k-points, 10 steps) on 16 vCPUs (Intel Xeon), summing to 3.3 min.", "r²SCAN single point with band energies (28 atoms, 40 k-points, bands at 80 k-points): 29 s on 16 vCPUs (Intel Xeon).", "r²SCAN single point with band energies (28 atoms, 40 k-points, bands at 23 k-points): 16 s on 4 vCPUs (Intel Xeon).", "Together these used 2.1 vCPU-hours."]}}